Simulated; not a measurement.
{"formula": "C", "space_group": "Fd-3m", "property": "the band gap in LAK, TASK, mTASK or HLE17, semilocal stand-ins for a hybrid", "method": {"name": "a meta-GGA made for gaps, starting from the crystal as relaxed in r²SCAN", "program": "VASP 6.6.1", "settings": {"functional": "mTASK"}, "run_in": "mTASK", "in_general": "Each meta-GGA is self-consistent on the ground state's structure and magnetic order, without spin–orbit coupling. In our tests against measured gaps, mean errors for s–p semiconductors and wide-gap insulators were: TASK +0.1 and −0.5 eV, mTASK +0.4 and +0.5, LAK −0.2 and −2.4, HLE17 −0.3 and −1.7, and r²SCAN −0.6 and −2.5. All were low for oxides with empty d shells, and TASK averaged −0.7 in oxides and fluorides. VASP gives the levels, and our own scripts find the band edges. Any check in GPAW calls Libxc through a wrapper of our own for LAK and HLE17, and makes some of its PAW files afresh."}, "values": {"band_gap_in_mTASK_in_eV": 4.54, "excess_of_the_least_direct_gap_over_the_band_gap_in_mTASK_in_eV": 1.83}, "structure": {"origin_choice": 2, "cell": {"a": 3.56}, "sites": [["C", "8a", 0.125, 0.125, 0.125]], "relaxed_in": "r²SCAN", "starting_structure": "a measured one from the Crystallography Open Database"}, "notes_on_the_results": {"notes": ["Band gap in mTASK, by VASP, on the structure that r²SCAN gave: 4.54 eV, indirect, from Γ to a point near k = (0.73, 0, 0). The least direct gap is 6.37 eV, at Γ. Here k is in the reciprocal axes of the conventional cell.", "Band gap in r²SCAN itself, by our DFT code in the ground state: 4.36 eV, indirect, from Γ to a point near k = (0.72, 0, 0)."]}, "run_times": {"this_calculation": ["VASP, mTASK ground state and band-edge search (2 atoms, 9×9×9 k-mesh): 12 s on 16 vCPUs (AMD EPYC)."]}}